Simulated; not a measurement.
{"step": "(CH3)3CNH2* → (CH3)3CNH* + H*", "face": "Mo₅Si₃(110)", "about": "Part of a network of reactions for the thermal atomic layer deposition of Mo5Si3 on itself. The slab was cut from the crystal at rev-vdW-DF2's lattice (a = 9.661, c = 4.905 Å), and is 6.8 Å thick, with its lowest 39% of atoms held and Si outermost. In rev-vdW-DF2 it had the lowest surface energy of 18 endings of 3 low-index faces that aren't polar, each in its smallest cell, at chemical potentials midway between those of the film's equilibria with its two neighbouring solids. In rev-vdW-DF2's tests of this slab with Cl, CO and an adatom, a finer k-mesh than the energies' moved an energy of adsorption by up to 0.01 eV (0.7%), a wider cell (where the site was the same) by 0.010 eV (0.5%), and more held layers by 0.11 eV (5.8%), where the percentages are of those energies' mean size.", "method": "Plane-wave PAW DFT in our DFT code. rev-vdW-DF2 made the structures and vibrations, from starts that learned potentials proposed, and r²SCAN+rVV10, optB88-vdW and RPBE are single points on those structures. optB88-vdW is close kin to rev-vdW-DF2, so their agreement shows little, and RPBE has no dispersion, so it binds large fragments too weakly. A star marks what is adsorbed. Each fragment is alone in its cell on a clean face, where a film that grows is crowded and rough. Energies are electronic, with no zero-point energy unless they say so. The slab is Mo30Si24, with its lowest 21 atoms held, in a cell of 1.01 nm² by 25 Å, with a dipole correction. Its k-mesh is 2×2 shifted for structures and 3×3 for energies, which are extrapolated from a Gaussian smearing of 0.2 eV. Each energy had a search for lower electronic states. rev-vdW-DF2's also tested for a magnet, and the other methods have spin only where it found one. Wavenumbers are with the slab held still, so by the reduced mass the stretch of a bond to one of its atoms is too low, by up to about half where that atom is much the lighter. Reactants and products are each at their lowest found, and apart, from runs that aren't among those timed here. Free molecules and solids were relaxed in rev-vdW-DF2 too, in cells and meshes of their own, and each method has one cutoff for them and the slab. Atoms count as bonded within 1.22 times the sum of their covalent radii plus 0.1 Å, and hollows of different stacking aren't told apart.", "search": "The learned potential PET-MAD began 18 scans and 40 guesses with the bonds half made, and refined the lowest, which it also tried at 24 other places. Another learned potential climbed from 32 copies of the lowest tops. DFT tried 2 of the lowest paths, and a lower one may exist. Moves between sites and conformers are taken to be faster than the step. One calculator jumped between all these structures, which is the likely cause of any warning on its trajectory's energy.", "known_errors": ["Against 15 barriers of small molecules on Ru, Rh, Ir and NiAl, derived from measurements (three are those of functionals that match molecular beams, one of them RPBE), the mean absolute error was 0.41 eV (46% of the mean size) in rev-vdW-DF2, 0.50 (55%) in r²SCAN+rVV10, 0.35 (39%) in optB88-vdW and 0.16 (18%) in RPBE. On average rev-vdW-DF2 put the 7 from the gas 0.56 eV (77%) too low, the 5 splittings on the surface 0.29 eV (31%) too low and the 3 recombinations 0.28 eV (22%) too high. In rev-vdW-DF2, 29 differences between them of over 0.2 eV (0.87 on average) were 58% off, and 86% had the right sign. So rev-vdW-DF2 missed our pass mark (0.2 eV and 25%, with differences under 50% off and 85% right in sign). RPBE met it. Trends between faces are barely tested. No measured case had a halogen, a precursor or a large ligand, or was on Mo or a silicide.", "A random 162 steps were searched again on PET-MAD alone, about three times as hard and from another seed. In rev-vdW-DF2 its top was over 0.1 eV lower (about 14% of a typical barrier) in 24, and that much higher in 11. Only 10 of the lower ones were converged saddles that lead to the products, and those were at most 0.5 eV lower.", "As a test of the program alone, VASP made r²SCAN+rVV10 single points on the same structures for 1099 steps of smaller fragments without spin. Its barriers differed from our DFT code's by a mean 0.004 eV (0.6% of their mean size), and by at most 0.03."], "outcome": "The top is a saddle that was converged on DFT's forces, with a negative curvature along its mode. DFT relaxations from its two sides gave the structures before and after it. Those could stop at 0.05 eV/Å, so either may be a shelf and no true minimum.", "top_above_the_reactants_eV": {"rev-vdW-DF2": 0.74, "r²SCAN+rVV10": 0.79, "optB88-vdW": 0.79, "RPBE": 0.99, "range": "0.25 eV, 30% of their mean size (0.05 eV without RPBE)"}, "top_above_the_free_molecule_eV": {"rev-vdW-DF2": -0.3, "r²SCAN+rVV10": -0.33, "optB88-vdW": -0.32, "RPBE": 0.94, "range": "1.27 eV, 269% of their mean size (0.03 eV without RPBE)", "signs": "differ, but only by RPBE's"}, "reaction_energy_eV": {"rev-vdW-DF2": -0.88, "r²SCAN+rVV10": -0.9, "optB88-vdW": -0.88, "RPBE": -0.62, "range": "0.28 eV, 34% of their mean size (0.02 eV without RPBE)", "signs": "agree"}, "rates": {"about": "By transition-state theory, at kT/h over the highest in free energy of the top and the two sides, with no tunnelling, diffusion or count of equivalent paths. Where two fragments meet, a constant is per site, and is to be multiplied by both coverages. The adsorbate's atoms vibrate harmonically on a rigid slab, with imaginary modes and those under 50 cm⁻¹ raised to that, which understates the entropy of what is loosely bound.", "°C": [200, 300, 400], "forward": {"rev-vdW-DF2_zero_point_change_to_the_top_eV": -0.17, "rev-vdW-DF2_prefactor_over_the_top_at_300_°C_per_s": "1.8e+12", "log10_rate_constant_per_s": {"rev-vdW-DF2": [6.1, 7.2, 8.0], "r²SCAN+rVV10": [5.6, 6.8, 7.6], "optB88-vdW": [5.5, 6.7, 7.6], "RPBE": [3.4, 5.0, 6.1], "range": [2.7, 2.2, 1.9], "range_without_RPBE": [0.6, 0.5, 0.4]}}, "backward": {"rev-vdW-DF2_zero_point_change_to_the_top_eV": -0.03, "rev-vdW-DF2_prefactor_over_the_top_at_300_°C_per_s": "1.1e+13", "log10_rate_constant_per_s": {"rev-vdW-DF2": [-3.9, -0.9, 1.2], "r²SCAN+rVV10": [-4.7, -1.5, 0.7], "optB88-vdW": [-4.6, -1.4, 0.7], "RPBE": [-3.9, -0.9, 1.2], "range": [0.8, 0.6, 0.5], "range_without_RPBE": [0.8, 0.6, 0.5]}}, "from_the_gas": {"about": "Of an ideal gas that is trapped at every collision, and then either leaves or takes this step, on 15 sites a nm².", "collisions_per_site_and_s_at_10_Pa": [9400.0, 8600.0, 7900.0], "log10_chance_per_collision": {"rev-vdW-DF2": [-1.2, -1.8, -2.2], "r²SCAN+rVV10": [-0.9, -1.5, -1.9], "optB88-vdW": [-1.0, -1.6, -2.0], "RPBE": [-14.3, -12.6, -11.4], "range": [13.4, 11.1, 9.5], "range_without_RPBE": [0.3, 0.3, 0.3]}}}, "in_rev-vdW-DF2": {"apart": {"(CH3)3CNH2*": "N to 1 Mo", "(CH3)3CNH*": "N to 2 Mo", "H*": "H to 2 Mo"}, "along_the_path": {"before": {"eV_against_the_top_on_the_structures_mesh": -0.68, "parting_N14–H15_Å": 1.03, "bonded": "N to 1 Mo"}, "top": {"eV_against_the_top_on_the_structures_mesh": 0.0, "parting_N14–H15_Å": 1.46, "bonded": "N to 2 Mo; H to 1 Mo"}, "after": {"eV_against_the_top_on_the_structures_mesh": -0.8, "parting_N14–H15_Å": 2.4, "bonded": "N to 2 Mo; H to 1 Mo and 1 Si"}}, "at_the_top": {"bonds_to_the_slab_Å": {"N14–Mo(s)": [2.26, 2.3], "H15–Mo(s)": [1.81]}, "own_bonds_Å": {"C1–C5": 1.53, "C5–C6": 1.53, "C5–C10": 1.52, "C5–N14": 1.53}, "bader_charge_e": -0.27, "bader_charges_e": {"C1": 0.01, "C5": 0.29, "C6": 0.01, "C10": 0.01, "N14": -1.0}, "work_function_eV": {"clean": 4.92, "with_it": 4.01}, "d_band_centre_of_the_bonded_atoms_when_clean_eV": -0.32, "largest_move_of_a_slab_atom_Å": 0.2, "wavenumbers_cm-1": "1200i 69 71 91 182 207 225 236 292 303 362 368 457 494 535 644 737 833 901 916 932 992 1014 1046 1157 1185 1206 1332 1348 1350 1378 1418 1422 1425 1441 1452 1458 1655 2928 2930 2934 2996 3000 3001 3005 3014 3020 3258", "structure_Å": "C1 0.00 0.00 3.05; H2 0.30 -0.26 4.08; H3 -0.76 0.80 3.11; H4 0.88 0.40 2.52; C5 -0.55 -1.25 2.36; C6 -1.76 -1.78 3.14; H7 -1.45 -2.02 4.17; H8 -2.57 -1.04 3.19; H9 -2.15 -2.70 2.69; C10 0.52 -2.32 2.25; H11 0.15 -3.21 1.72; H12 1.42 -1.94 1.73; H13 0.82 -2.63 3.26; N14 -1.04 -0.79 0.98; H15 -2.28 -1.53 0.79; H16 -1.62 0.04 1.19; Mo(s) 0.08 -0.05 -0.83; Mo(s) -1.71 -1.99 -0.87"}}, "notes": ["No barrier was sought between the gas and its adsorbed state."], "run_times": ["a search for a fragment's poses with the learned potential PET-MAD (70 atoms): 659 s on 16 vCPUs (Intel Xeon).", "a search for a step's saddles with the learned potential PET-MAD (70 atoms): 857 s on 16 vCPUs (AMD EPYC).", "rev-vdW-DF2 search for a saddle and its ends in our DFT code, with the learned potential PET-MAD choosing the steps (70 atoms): 320 s on 16 vCPUs (AMD EPYC).", "rev-vdW-DF2 relaxation of a slab in our DFT code (54 atoms): 20 s on 16 vCPUs (AMD EPYC).", "rev-vdW-DF2 single point on a slab in our DFT code, with a search for lower electronic states, 3 runs (54 to 70 atoms): 17 to 329 s each on 16 vCPUs (AMD EPYC, Intel Xeon).", "r²SCAN+rVV10 single point on a slab in our DFT code, with a search for lower electronic states, 2 runs (54 to 70 atoms): 51 to 121 s each on 16 vCPUs (AMD EPYC).", "optB88-vdW single point on a slab in our DFT code, with a search for lower electronic states, 2 runs (54 to 70 atoms): 41 to 125 s each on 16 vCPUs (Intel Xeon).", "RPBE single point on a slab in our DFT code, with a search for lower electronic states, 2 runs (54 to 70 atoms): 41 to 73 s each on 16 vCPUs (Intel Xeon).", "searches for saddles and their ends with a learned potential, and not DFT (70 atoms): 15 s on one shared H100.", "rev-vdW-DF2 force constants of an adsorbate by finite differences in our DFT code, 3 runs (70 atoms): 370 to 1,910 s each on 16 vCPUs (AMD EPYC, Intel Xeon)."]}